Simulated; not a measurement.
{"material": "amorphous SiO₂/largely crystalline HfO₂ with an oxide layer of 50% Be and 50% Mg", "family": "dipole layers between amorphous silica and largely crystalline hafnia", "design": {"dopant": "Mg", "codopant": "Be", "share": 50}, "added_cations_1e14_per_cm2": {"Be": 3.63, "Mg": 3.63}, "method": "Learned potentials made this structure. NEP89 quenched the two films, and PET-MAD relaxed them, and then, with every mass set to 25 u, melted the middle of the stack at 5000 K, held it at 3200 K for 4.5 ps, cooled it to 1400 K in 9 ps and then to 100 K, and relaxed it. r²SCAN at 500 eV (PAW, Γ point, dipole correction) then relaxed it for up to 12 steps, towards 0.12 eV/Å. Atoms tagged 0 stayed where the potentials put them, and those tagged 2 moved as one body. The undoped stacks' and crystalline oxides' values were calculated beforehand in the DFT code, with the same PAW files. A threshold shift is the vacuum step of a blank, which is the same stack with a layer of HfO₂, less this stack's.", "check_against_measurements": "This method missed its check: for six elements, differences between mean shifts were 0.32 V off, where 0.25 was allowed and predicting no change gives 0.44. That supports a large change's direction, and not its size. The other quantities are unchecked. No measured shift was compared for Be.", "limits": "There is no silicon channel, gate metal or fixed charge, and the layer was put at the interface by hand. The potentials have no explicit long-range electrostatics. PET-MAD's energies favour large dipoles more than r²SCAN's do, so it probably exaggerates differences between layers. The slab's free faces can set its gap. The melt's height is fixed by an assumed volume for each oxide, which the added thickness mostly repeats.", "note": "This is one small glass. Its step scatters from glass to glass by 0.6 to 1.2 V, depending on the layer, so only the mean of many is a prediction. A state's shares are as the DFT code divides it among the atoms, and another division would give other shares.", "zero_of_the_shifts": "The blank only adds HfO₂ to HfO₂, which should shift nothing, yet its vacuum step lies 0.26 ± 0.05 V from that of the stack with no layer, for an unknown cause. So the zero of these shifts is unsure by about that much, and those from the blank were mostly more negative than the measured ones. This layer's mean shift is negative from the blank and positive from the stack with no layer, so the calculation doesn't show which way it moves a threshold.", "threshold_shift_of_all_cells_V": {"mean": -0.134, "standard_error": 0.073, "cells": 125, "mean_from_the_stack_with_no_layer": 0.137}, "r2SCAN": {"vacuum_step_hafnia_less_silica_eV": -1.895, "slab_gap_eV": 3.962, "highest_filled_state_shares": {"O": 0.95, "Si": 0.03, "Hf": 0.01, "Be": 0.01, "Mg": 0.01}, "lowest_empty_state_shares": {"O": 0.4, "Si": 0.0, "Hf": 0.6, "Be": 0.0, "Mg": 0.0}, "threshold_shift_V": 0.351, "largest_force_left_eV_per_angstrom": 0.068, "dopants": {"Be": {"effective_coordination_number": 3.06, "oxygen_bond_angstrom": 1.567, "share_of_its_oxygens_on_Si": 0.67, "share_of_its_oxygens_on_Hf": 0.5}, "Mg": {"effective_coordination_number": 3.77, "oxygen_bond_angstrom": 2.047, "share_of_its_oxygens_on_Si": 0.6, "share_of_its_oxygens_on_Hf": 0.47}}, "Si_O_Si_bridges": 38, "oxygens_on_one_Si": 20, "O_O_bonds": 0}, "structure_from_the_learned_potentials": {"cell_angstrom": [10.5, 10.5, 28.0], "elements": "O Si Si Si O O O Si O O O O O O O Si O O Si Si O O Si O O Si O O Si O Si O Si O Si O O O Si O O O O O Si Si O O O Si O O O O Si O O Si O O O O O Si O Si O Si Si Si O O O O O Hf O Hf O O Hf Hf Hf Hf Hf O O O Hf O O O O Hf O Hf O O O O O O O O O O O O O Hf O Hf Hf O Hf Hf O O O O Hf Hf O O O Hf O O Hf O Hf Hf Hf O O O Hf O O O O Hf O O O O Be Be Be O Be O O O Mg Mg O Mg Mg O", "tags": "1110101001101010110001001000111010000111111011110110101010000101001110101111211111112121212222212212122212221221222111112111222111222211221221211111111111111111", "positions_angstrom": [[1.627, 1.113, 15.241], [7.528, 9.044, 10.412], [2.259, 8.114, 11.449], [6.634, 8.382, 7.509], [6.073, 5.885, 17.85], [3.826, 2.789, 8.824], [8.03, 10.483, 10.83], [9.465, 2.589, 8.277], [0.504, 2.255, 7.813], [6.437, 4.963, 13.636], [0.977, 7.891, 10.449], [0.215, 10.23, 7.77], [7.416, 2.513, 13.525], [9.564, 5.928, 6.089], [4.79, 2.925, 13.461], [0.152, 10.073, 6.135], [10.425, 3.819, 12.195], [6.481, 3.526, 11.344], [8.408, 1.641, 5.84], [4.251, 2.934, 7.284], [5.741, 6.997, 7.511], [6.254, 8.652, 11.474], [5.97, 5.375, 7.432], [7.142, 5.053, 6.368], [6.017, 6.179, 11.044], [5.689, 0.572, 6.102], [8.088, 7.968, 6.966], [10.138, 7.206, 8.4], [2.057, 0.719, 11.32], [7.314, 9.343, 13.872], [5.784, 4.766, 10.409], [8.391, 1.663, 7.475], [3.152, 3.256, 10.221], [6.766, 9.087, 8.951], [2.854, 0.858, 6.148], [1.548, 0.157, 5.476], [4.211, 0.313, 5.432], [1.158, 0.812, 9.979], [10.104, 7.163, 9.996], [4.013, 7.99, 16.978], [4.192, 4.408, 10.644], [10.22, 10.042, 14.287], [1.626, 3.822, 10.148], [4.683, 4.481, 6.985], [0.529, 0.934, 14.076], [5.937, 9.299, 13.005], [9.37, 7.473, 14.675], [9.608, 2.864, 9.909], [3.076, 2.492, 6.223], [4.731, 6.818, 17.89], [10.097, 5.574, 10.383], [6.43, 4.784, 8.867], [8.73, 7.92, 10.474], [9.149, 4.119, 7.88], [6.107, 5.08, 15.241], [2.651, 0.53, 7.758], [2.611, 9.735, 11.489], [9.586, 7.378, 6.866], [9.504, 0.503, 5.441], [8.792, 3.213, 5.441], [6.974, 1.133, 5.251], [3.149, 1.925, 11.186], [6.045, 9.573, 6.596], [6.235, 3.517, 12.98], [5.433, 1.809, 7.138], [8.686, 4.574, 6.386], [1.129, 1.05, 12.603], [0.139, 3.831, 13.783], [0.063, 4.039, 10.608], [1.196, 0.878, 8.392], [4.57, 5.57, 15.378], [10.424, 8.464, 5.969], [8.57, 0.039, 18.623], [8.497, 7.943, 19.079], [10.251, 8.796, 16.757], [8.361, 2.731, 15.502], [10.242, 1.284, 20.934], [3.142, 3.86, 18.646], [5.195, 10.485, 18.42], [8.29, 4.078, 17.089], [6.9, 3.883, 18.612], [9.905, 4.02, 18.464], [10.175, 9.396, 18.637], [1.424, 6.556, 17.507], [6.742, 5.063, 22.322], [1.313, 4.842, 18.521], [4.994, 9.015, 22.687], [5.038, 2.947, 18.875], [4.994, 7.647, 21.216], [3.491, 5.8, 18.101], [3.238, 3.813, 20.736], [6.742, 6.531, 20.928], [10.246, 3.812, 20.739], [10.242, 5.062, 22.325], [3.24, 1.284, 20.931], [0.866, 8.175, 14.569], [4.989, 3.766, 22.687], [1.495, 9.012, 22.688], [8.114, 0.838, 15.877], [10.241, 6.532, 20.932], [8.301, 5.303, 19.152], [1.494, 3.765, 22.699], [1.491, 0.954, 22.749], [8.492, 0.958, 22.748], [2.495, 9.224, 14.921], [8.489, 6.21, 22.746], [6.749, 3.81, 20.739], [4.993, 0.956, 22.741], [1.658, 2.515, 19.1], [4.993, 2.397, 21.215], [6.75, 9.06, 20.733], [1.499, 1.565, 17.278], [1.492, 7.646, 21.214], [1.491, 6.208, 22.746], [8.493, 7.649, 21.214], [3.374, 9.42, 18.494], [7.301, 8.518, 16.92], [3.106, 2.91, 16.862], [1.603, 7.634, 12.868], [1.609, 7.956, 18.937], [10.242, 10.309, 22.319], [6.939, 9.509, 18.672], [1.849, 6.748, 15.619], [7.395, 6.073, 15.601], [3.244, 6.532, 20.932], [6.745, 10.312, 22.318], [10.244, 9.061, 20.732], [10.012, 5.985, 17.32], [8.121, 6.572, 17.544], [5.011, 7.884, 19.125], [1.492, 2.399, 21.223], [8.494, 2.401, 21.221], [3.241, 10.308, 22.318], [8.497, 3.766, 22.698], [1.322, 10.497, 18.615], [4.886, 8.284, 13.588], [3.241, 5.061, 22.323], [6.746, 1.283, 20.928], [8.399, 2.67, 19.157], [4.994, 6.209, 22.749], [8.496, 9.015, 22.689], [8.493, 9.377, 15.393], [3.242, 9.06, 20.731], [3.116, 0.213, 17.035], [1.607, 4.015, 14.296], [3.622, 7.406, 11.076], [5.116, 7.355, 11.338], [3.035, 0.099, 15.357], [4.873, 1.346, 13.721], [5.622, 0.403, 12.724], [8.769, 6.067, 14.727], [10.294, 2.595, 16.986], [9.396, 4.628, 14.52], [4.352, 0.91, 15.05], [4.695, 1.465, 16.915], [3.429, 3.805, 14.845], [6.271, 3.558, 15.932], [7.312, 1.251, 11.963], [3.758, 7.573, 14.966], [10.048, 2.262, 14.221]]}, "structure_after_r2SCAN": {"cell_angstrom": [10.5, 10.5, 28.0], "elements": "O Si Si Si O O O Si O O O O O O O Si O O Si Si O O Si O O Si O O Si O Si O Si O Si O O O Si O O O O O Si Si O O O Si O O O O Si O O Si O O O O O Si O Si O Si Si Si O O O O O Hf O Hf O O Hf Hf Hf Hf Hf O O O Hf O O O O Hf O Hf O O O O O O O O O O O O O Hf O Hf Hf O Hf Hf O O O O Hf Hf O O O Hf O O Hf O Hf Hf Hf O O O Hf O O O O Hf O O O O Be Be Be O Be O O O Mg Mg O Mg Mg O", "tags": "1110101001101010110001001000111010000111111011110110101010000101001110101111211111112121212222212212122212221221222111112111222111222211221221211111111111111111", "positions_angstrom": [[2.1, 1.352, 15.25], [7.621, 9.123, 10.351], [2.332, 8.204, 11.472], [6.634, 8.382, 7.509], [6.654, 6.195, 17.87], [3.826, 2.789, 8.824], [8.121, 10.582, 10.692], [9.465, 2.589, 8.277], [0.504, 2.255, 7.813], [6.786, 5.169, 13.565], [1.063, 7.844, 10.483], [0.215, 10.23, 7.77], [7.682, 2.683, 13.394], [9.564, 5.928, 6.089], [5.044, 3.171, 13.427], [0.152, 10.073, 6.135], [10.635, 3.786, 12.164], [6.632, 3.66, 11.292], [8.408, 1.641, 5.84], [4.251, 2.934, 7.284], [5.741, 6.997, 7.511], [6.362, 8.761, 11.44], [5.97, 5.375, 7.432], [7.142, 5.053, 6.368], [6.079, 6.273, 10.994], [5.689, 0.572, 6.102], [8.088, 7.968, 6.966], [10.138, 7.206, 8.4], [2.104, 0.786, 11.31], [7.6, 9.611, 13.658], [5.826, 4.848, 10.393], [8.391, 1.663, 7.475], [3.184, 3.325, 10.201], [6.766, 9.087, 8.951], [2.854, 0.858, 6.148], [1.548, 0.157, 5.476], [4.211, 0.313, 5.432], [1.167, 0.879, 9.99], [10.16, 7.184, 9.998], [4.621, 8.293, 17.005], [4.252, 4.453, 10.631], [10.571, 10.257, 14.666], [1.668, 3.906, 10.05], [4.683, 4.481, 6.985], [0.885, 1.11, 14.226], [6.14, 9.561, 12.903], [9.657, 7.718, 14.855], [9.619, 2.892, 9.921], [3.076, 2.492, 6.223], [5.307, 7.113, 17.936], [10.103, 5.598, 10.416], [6.43, 4.784, 8.867], [8.816, 7.996, 10.476], [9.149, 4.119, 7.88], [6.482, 5.3, 15.179], [2.651, 0.53, 7.758], [2.698, 9.811, 11.364], [9.586, 7.378, 6.866], [9.504, 0.503, 5.441], [8.792, 3.213, 5.441], [6.974, 1.133, 5.251], [3.152, 2.03, 11.21], [6.045, 9.573, 6.596], [6.496, 3.72, 12.939], [5.433, 1.809, 7.138], [8.686, 4.574, 6.386], [1.266, 1.008, 12.68], [0.439, 3.977, 13.733], [0.122, 4.07, 10.58], [1.196, 0.878, 8.392], [4.976, 5.836, 15.351], [10.424, 8.464, 5.969], [9.237, 0.258, 18.53], [9.063, 8.21, 19.102], [10.982, 8.496, 17.038], [8.554, 2.913, 15.367], [10.865, 1.609, 20.973], [3.719, 4.185, 18.666], [5.813, 10.765, 18.449], [8.681, 4.016, 17.048], [7.471, 4.186, 18.662], [10.464, 4.216, 18.407], [10.823, 9.591, 18.705], [1.826, 6.84, 17.562], [7.365, 5.388, 22.362], [1.839, 5.131, 18.601], [5.617, 9.34, 22.726], [5.61, 3.308, 18.947], [5.617, 7.972, 21.256], [4.052, 6.122, 18.151], [3.861, 4.138, 20.776], [7.365, 6.856, 20.967], [10.869, 4.137, 20.779], [10.865, 5.386, 22.364], [3.863, 1.608, 20.97], [1.24, 8.336, 14.773], [5.612, 4.091, 22.726], [2.118, 9.337, 22.728], [8.25, 1.048, 15.819], [10.864, 6.856, 20.971], [8.885, 5.592, 19.024], [2.117, 4.09, 22.738], [2.114, 1.279, 22.788], [9.115, 1.283, 22.787], [2.834, 9.424, 15.047], [9.112, 6.535, 22.785], [7.372, 4.135, 20.778], [5.616, 1.281, 22.78], [2.342, 2.763, 19.138], [5.616, 2.722, 21.255], [7.373, 9.385, 20.773], [2.137, 1.852, 17.314], [2.114, 7.971, 21.253], [2.114, 6.533, 22.786], [9.116, 7.974, 21.254], [4.0, 9.715, 18.501], [7.82, 8.793, 16.908], [3.673, 3.248, 16.835], [1.696, 7.897, 12.947], [2.216, 8.201, 19.056], [10.865, 10.634, 22.359], [7.56, 9.802, 18.688], [2.361, 6.9, 15.68], [7.796, 6.212, 15.602], [3.867, 6.857, 20.971], [7.368, 10.637, 22.358], [10.867, 9.386, 20.772], [10.504, 5.964, 17.154], [8.75, 6.897, 17.473], [5.615, 8.183, 19.159], [2.114, 2.724, 21.262], [9.117, 2.726, 21.26], [3.864, 10.633, 22.358], [9.12, 4.091, 22.737], [1.925, 10.725, 18.564], [5.155, 8.616, 13.67], [3.864, 5.386, 22.362], [7.369, 1.608, 20.968], [8.994, 2.967, 19.237], [5.617, 6.533, 22.788], [9.119, 9.34, 22.729], [8.663, 9.623, 15.22], [3.864, 9.385, 20.771], [3.755, 0.499, 17.019], [1.928, 4.217, 14.154], [3.717, 7.488, 11.188], [5.229, 7.481, 11.279], [3.48, 0.304, 15.364], [5.139, 1.579, 13.574], [5.843, 0.645, 12.534], [9.129, 6.253, 14.728], [10.949, 2.799, 17.085], [9.716, 4.833, 14.414], [4.776, 1.058, 14.913], [5.278, 1.776, 16.674], [3.73, 4.154, 14.832], [6.585, 3.742, 15.772], [7.494, 1.544, 11.663], [4.173, 7.803, 15.074], [10.399, 2.438, 14.333]]}, "run_times": ["melt and quench of 2 cells with the learned potential PET-MAD, 64 runs (160 atoms): 2,148 to 7,943 s each on 4 vCPUs (AMD EPYC, Intel Xeon).", "r²SCAN relaxation, 126 runs (160 atoms): 101 to 791 s each on 16 vCPUs (AMD EPYC, Intel Xeon).", "HSE06 single point, 4 runs (160 atoms): 426 to 880 s each on 16 vCPUs (AMD EPYC, Intel Xeon)."]}